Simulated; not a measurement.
{"formula": "Na2PtH6", "space_group": "Fm-3m", "property": "point defect", "of": {"defect": "interstitial Cu"}, "method": {"name": "r²SCAN supercell at one k-point, searched from several starting structures in PBEsol, corrected for its size, and set against HSE06's band edges", "program": "VASP 6.6.1, with our DFT code for the band edges and the permittivity, and pydefect 0.10.1 for the correction", "known_error": "Twenty-nine levels of Ti to Cu, nearly all in tetrahedral semiconductors, were 0.2 eV from measured ones on average, but both in gaps of over 3.5 eV were 0.8 too high; formation energies were 0.5 eV off for Schottky and Frenkel pairs, nearly all in halides, and a like calculation of neutral oxygen vacancies was 0.8 eV off."}, "notes": ["Charges from +3 to −1 were calculated, in a supercell of 72 atoms whose images lie 10.3 Å apart. There, at one mean-value k-point, away from Γ, VASP relaxed twelve defect structures with PBEsol, and then, with r²SCAN, the best at each charge that the defect held. A relaxation stops, often at its first step in the second functional, once it is predicted to gain under 4 meV more in the first or 8 meV in the second, and that gain is counted. One that runs out of steps may have up to 50 meV left. The size correction (after Kumagai and Oba) uses a static permittivity of 6.6.", "The band edges are HSE06's, by our DFT code, 4.6 eV apart. Aligned by the mean electrostatic potential, HSE06's valence-band top lies 0.38 eV below r²SCAN's, and its conduction-band bottom 0.27 eV above r²SCAN's, whose gap is 3.95 eV with the supercell's settings. These values leave out spin–orbit coupling, which narrows the ground state's gap by 0.15 eV. Unless it is said below, a deep level stays put while those edges move, so its depth changes by that edge's shift.", "Each charge's spin was chosen at a k-point that splits degenerate levels, and in PBEsol unless another came close there, so a higher one may be the true one. Only its likeliest places were calculated, so a lower one may have been missed. Only the nearest neighbours are listed, so longer bonds may be left out.", "The remaining notes are on the crystal's structure and ground state.", "The gap in r²SCAN is typically 20 to 30% too narrow, by our tests.", "With spin–orbit coupling a gap in r²SCAN is usually too narrow, so it needn't be nearer the real one than the gap without."], "caution": "Some of these results are doubtful; see the notes after them.", "structure": {"cell": {"a": 7.266}, "sites": [["Na", "8c", 0.25, 0.25, 0.25], ["Pt", "4a", 0, 0, 0], ["H", "24e", 0.2251, 0, 0]], "relaxed_in": "r²SCAN", "starting_structure": "a calculated one from the Materials Project"}, "values": {"stable_charges": null, "transition_levels": null, "formation_energy_with_fermi_level_at_valence_band_top_eV": null, "formation_energy_with_fermi_level_in_mid_gap_eV": null}, "ground_state": {"method": "r²SCAN", "program": "our DFT code", "energy_above_hull_meV_per_atom": 0, "magnetic_order": "none"}, "notes_on_the_results": {"notes": ["The defect's levels aren't settled, since at a charge of +3 the whole cell rearranged. Started from the same rearrangement, the perfect supercell gains nothing that matters in PBEsol, so the rearrangement is the defect's own, and reaches too far for this cell.", "The study goes on without counting those runs of the defect, so none of the numbers below is settled. As the Fermi level rises through the gap, the defect's charge goes from +2 to +1, then 0, then −1. (+2/+1) lies 0.45 eV above the valence-band top and 4.16 eV below the conduction-band bottom. (+1/0) lies 3.63 eV above the valence-band top and 0.97 eV below the conduction-band bottom. (0/−1) lies 4.13 eV above the valence-band top and 0.47 eV below the conduction-band bottom.", "At a charge of +1, it has 6 H at 1.84 to 1.88 Å. At a charge of 0, with one unpaired electron and 65% of the atoms' spin on one Cu and four Pt, it has 6 H at 1.88 Å. At a charge of +2, with one unpaired electron and 49% of the atoms' spin on one Cu, it has 6 H at 1.70 to 1.94 Å. At a charge of −1, it has 6 H at 1.88 Å.", "Formation energy, not settled: 0.51 eV with the Fermi level in mid-gap (−2.24 eV at the valence-band top and 1.36 eV at the conduction-band bottom), under the conditions of growth that favour the defect most, with a chemical potential, counted from the element at 0 K, of 0.00 eV for Cu, in equilibrium with elemental Cu. Where the energy is below zero, the defect would form until it had moved the Fermi level.", "At a charge of 0 the defect can capture a hole from the valence-band top, which frees 3.63 eV. Its luminescence isn't settled, since its levels aren't, so these numbers are only for information. The atoms then move, by 1.6 amu^½ Å in mass-weighted distance, and give 0.51 eV to phonons, so the emission peaks at 3.12 eV. Of that relaxation, 0.36 eV is the correction for the cell's size, mostly for the ions' polarisation beyond it. The motion and its forces are only those within the cell. By the forces that set off that motion, the phonons' mean energy is 129 meV, and so the Huang–Rhys factor is 4.0. That makes the band 0.60 eV wide at half its height in the cold, and 0.61 eV at 300 K. The two states' parabolas cross 4.8 eV up, which is the classical barrier to capture without light. Any error in HSE06's gap passes into these energies.", "At a charge of +3 at least one starting structure didn't settle, or rearranged the whole cell, and is left out. Where Cu has a partly filled d or f shell, its levels are less sure, since r²SCAN misplaces such a shell.", "These further numbers aren't settled. Another state at a charge of +3 isn't counted, since the whole cell rearranged. If it is counted, then by r²SCAN's own states, at +3, +2, +1, 0 and −1, (+3/+2) lies 0.01 eV above the valence-band top."]}, "run_times": {"this_property": ["Our DFT code, r²SCAN single point (9 atoms, 5×5×5 k-mesh): 3 s on 4 vCPUs (Intel Xeon 6975P-C).", "Our DFT code, HSE06 single point with band energies (9 atoms, 4×4×4 k-mesh, bands at 1 k-point): 6 s on 16 vCPUs (Intel Xeon).", "Our DFT code, r²SCAN single point with band energies (9 atoms, 6×6×6 k-mesh, bands at 4 k-points): 5 s on 4 vCPUs (Intel Xeon).", "Our DFT code, r²SCAN DFPT Γ-point phonons, permittivity and Born charges with their ground state (9 atoms, 5×5×5 k-mesh, further k-points of its own for the field's response): 14 s on 4 vCPUs (Intel Xeon).", "pydefect, finite-size charge corrections, 17 runs: 2 to 4 s each on 4 vCPUs (AMD EPYC), summing to 45 s.", "Its runs, timed or not, include those on the perfect crystal, and any on an element, but not those behind its hull of competing phases."]}}